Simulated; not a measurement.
{"formula": "VRhPt2", "space_group": "P4/mmm", "property": "electric field gradients and quadrupole couplings", "method": {"name": "r²SCAN", "program": "dft", "known_error": "These runs use the DFT code's usual PAW data, as the ground state did."}, "notes": ["The gradients are for atoms at rest. Vzz is the tensor's principal value of largest size. A coupling is the size of eQVzz/h, for the isotope's tabulated quadrupole moment Q (Stone, IAEA, INDC(NDS)-0833, 2021).", "Spin–orbit coupling is left out, which can move the gradients at and beside Pt. In our tests it moved some heavy elements' by next to nothing, and Bi's in Bi₂Se₃ by over half.", "We haven't compared a gradient at Pt with measurement, so the known error doesn't cover it.", "The gradients are those of the magnetic state, whose order, uneven filling of the orbitals or slight distortion can give a site a gradient or an asymmetry that the structure's symmetry forbids. Where it makes a site's atoms differ, the largest is given. An NQR line leaves out the hyperfine field of that order, which would split it.", "The remaining notes are on the crystal's structure and ground state.", "r²SCAN can give a metal moments that are too large, or that the real one lacks, and can choose the wrong order."], "caution": "Some of these results are doubtful; see the notes after them.", "values": {"sites": {"V": {"Vzz_1e21_V_per_m2": -1.79, "asymmetry": 0.0, "isotope": "51V", "quadrupole_coupling_size_MHz": 2.25, "highest_NQR_line_MHz": 0.481}, "Rh": {"Vzz_1e21_V_per_m2": -2.6, "asymmetry": 0.0}, "Pt": {"Vzz_1e21_V_per_m2": -4.62, "asymmetry": 0.29, "Vzz_axis": "at right angles to c"}}}, "structure": {"cell": {"a": 3.829, "c": 3.911}, "sites": [["V", "1a", 0, 0, 0], ["Rh", "1c", 0.5, 0.5, 0], ["Pt", "2e", 0, 0.5, 0.5]], "relaxed_in": "r²SCAN", "starting_structure": "a calculated one from the Alexandria database"}, "ground_state": {"method": "r²SCAN", "program": "dft", "energy_above_hull_meV_per_atom": 0, "magnetic_order": "ferromagnetic"}, "notes_on_the_results": {"notes": ["By Löwdin's projections in the DFT code, Pt's d orbitals hold 8.89 electrons, and dxy + dx²−y² − (dxz + dyz)/2 − dz² is +0.03, with z along the axis of Vzz. These counts move charge from anions to cations, so they compare only between sites with like neighbours, and to about 0.03 electron. A positive imbalance makes Vzz more positive, but uneven p orbitals, which aren't counted, often outweigh it.", "The gradient at Pt is what is left of large parts that cancel.", "At V and Rh, a coarser mesh of k-points may change the gradient by up to a quarter, or by 0.04 × 10²¹ V/m² where it is small."]}, "run_times": {"this_property": ["r²SCAN single point with electric field gradients (4 atoms, 17,100 k-points, spin-polarised): 94 s on 16 vCPUs (Intel Xeon).", "r²SCAN single point with electric field gradients on a coarser k-mesh as a check (4 atoms, 6,750 k-points, spin-polarised): 2.1 min on 4 vCPUs (Intel Xeon).", "r²SCAN single point (4 atoms, 3,456 k-points, spin-polarised): 84 s on 4 vCPUs (AMD EPYC).", "Together these used 39 vCPU-minutes."]}}